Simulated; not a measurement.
{"formula": "C12H12BrNO5", "space_group": "P2_1", "property": "orbital make-up of the electronic states", "method": {"name": "r²SCAN+rVV10, with Löwdin's projections of the states", "program": "our DFT code", "known_error": "In our tests on 61 crystals, our DFT code and VASP agreed within 0.05 eV on a centre and 1 point on a share nine times in ten, but another choice of orbitals often changes a share by 10 to 60% of itself, and typically moves a centre by 0.1 eV, or by 0.3 for an early metal's d and 0.7 for a metal's p."}, "notes": ["Our DFT code projects the states on free atoms' orbitals, made orthogonal by Löwdin's method, and our own script averages over energy, so counts and shares are approximate.", "A shell's centre is the mean energy of the middle 80% of its filled states, over all its element's atoms, and its marks are the means around their 10% and 90% points. Its count includes its share of the bonds, so a formally empty shell has one too.", "What a shell has below the lowest energy that is counted, as in the 2s bands of N, O and F, is left out, so its count can be short.", "Energies are from the valence-band top, and states are counted down to −12 eV. A shell may have gaps between its marks, so its centre is a mean and needn't be a level. Weight in a distant band can pull a mark far out, and the centre too.", "The shares of the highest filled and the lowest empty state are means over any states that are degenerate with them. Those within 0.3 eV can differ, since a flatter band nearby can outweigh that state.", "The rest of the states lies in shells that aren't named, such as most elements' outer s, or in no orbital, as between the atoms.", "These states are calculated without spin–orbit coupling, which would split Br 4p.", "The remaining notes are on the crystal's structure and ground state.", "In a crystal of molecules, the gap in r²SCAN+rVV10 was typically 35 to 45% narrower than by G₀W₀ in our tests."], "values": {"filled_shells": {"C 2p": {"electrons_per_atom": 2.7, "centre_eV": -4.81, "lower_mark_eV": -9.2, "upper_mark_eV": -1.1}, "H 1s": {"electrons_per_atom": 0.7, "centre_eV": -5.26, "lower_mark_eV": -9.8, "upper_mark_eV": -2.5}, "O 2p": {"electrons_per_atom": 4.5, "centre_eV": -3.63, "lower_mark_eV": -8.1, "upper_mark_eV": -1.0}, "N 2p": {"electrons_per_atom": 1.9, "centre_eV": -7.62, "lower_mark_eV": -9.4, "upper_mark_eV": -6.2}, "Br 4p": {"electrons_per_atom": 5.0, "centre_eV": -2.06, "lower_mark_eV": -5.2, "upper_mark_eV": -0.6}}, "shares_within_0.3_eV_of_the_valence_band_top_percent": {"C 2p": 63, "Br 4p": 20, "O 2p": 15, "the rest": 1}, "shares_within_0.3_eV_of_the_conduction_band_bottom_percent": {"C 2p": 42, "O 2p": 34, "N 2p": 20, "Br 4p": 1, "the rest": 3}, "shares_of_the_highest_filled_state_percent": {"C 2p": 66, "Br 4p": 21, "O 2p": 12, "the rest": 1}, "shares_of_the_lowest_empty_state_percent": {"C 2p": 43, "O 2p": 34, "N 2p": 19, "Br 4p": 1, "the rest": 3}}, "structure": {"cell": {"a": 11.19, "b": 5.263, "c": 11.081, "beta": 108.09}, "sites": [["C", "2a", 0.0217, -0.0173, 0.179], ["C", "2a", 0.0737, 0.2087, 0.2366], ["C", "2a", 0.0776, 0.8449, 0.1038], ["C", "2a", 0.1338, 0.8543, 0.5393], ["C", "2a", 0.1852, 0.2938, 0.2208], ["C", "2a", 0.1877, 0.9338, 0.087], ["C", "2a", 0.2288, 0.7208, 0.4903], ["C", "2a", 0.245, 0.1571, 0.1473], ["C", "2a", 0.3616, 0.2322, 0.127], ["C", "2a", 0.4052, 0.9809, 0.5798], ["C", "2a", 0.4538, 0.3813, 0.1996], ["C", "2a", 0.4637, 0.5, 0.3252], ["H", "2a", 0.0272, 0.3189, 0.2914], ["H", "2a", 0.0343, 0.6719, 0.0581], ["H", "2a", 0.0393, 0.8131, 0.4763], ["H", "2a", 0.1413, 0.7875, 0.6345], ["H", "2a", 0.1479, 0.0592, 0.5422], ["H", "2a", 0.216, 0.5156, 0.4855], ["H", "2a", 0.2233, 0.4736, 0.2624], ["H", "2a", 0.2291, 0.7947, 0.3984], ["H", "2a", 0.2319, 0.8288, 0.028], ["H", "2a", 0.3778, 0.1528, 0.043], ["H", "2a", 0.4043, 0.3875, 0.3673], ["H", "2a", 0.4974, 0.8595, 0.3474], ["O", "2a", 0.3558, 0.7515, 0.578], ["O", "2a", 0.3565, 0.1567, 0.5118], ["O", "2a", 0.3691, 0.1051, 0.7928], ["O", "2a", 0.4227, 0.755, 0.3157], ["O", "2a", 0.4292, 0.8175, 0.9392], ["N", "2a", 0.4418, 0.9356, 0.8486], ["Br", "2a", 0.1314, 0.3596, 0.8037]], "relaxed_in": "r²SCAN+rVV10", "starting_structure": "a measured one from the Crystallography Open Database"}, "ground_state": {"method": "r²SCAN+rVV10", "program": "our DFT code", "energy_above_hull_meV_per_atom": 368, "magnetic_order": "none"}, "notes_on_the_results": {"notes": ["The remaining notes are on the crystal's structure and ground state.", "Its volume ends 6% smaller than in the measured structure from which it began. The calculation leaves out thermal and zero-point expansion."]}, "run_times": {"this_property": ["Our DFT code, r²SCAN+rVV10 single point with density of states (62 atoms, 45 k-points, 396-point k-mesh for the density of states): 5.8 min on 16 vCPUs (Intel Xeon)."]}}